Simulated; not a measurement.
{"step": "cyclo[C(CH2CH3)(SiI2)CHCHCHCH]* → (EtCp)* + SiI2*", "abbreviations": {"EtCp": "ethylcyclopentadienyl, C7H9"}, "face": "CsCl-type RuSi(110)", "about": "Part of a network of reactions for the thermal atomic layer deposition of RuSi on itself. The slab was cut from the crystal at rev-vdW-DF2's lattice (a = 2.931 Å), and is 6.3 Å thick, with its lowest 50% of atoms held and Ru and Si outermost. In rev-vdW-DF2 it had the lowest surface energy of 8 endings of 5 low-index faces that aren't polar, each in its smallest cell, at chemical potentials midway between those of the film's equilibria with its two neighbouring solids. In rev-vdW-DF2's tests of this slab with Cl, CO and an adatom, a finer k-mesh than the energies' moved an energy of adsorption by up to 0.03 eV (1.5%), a wider cell (where the site was the same) by 0.02 eV (1.1%), and more held layers by 0.04 eV (2.2%), where the percentages are of those energies' mean size. The film is taken to be this form of the crystal, though it may grow in another, or be amorphous.", "method": "Plane-wave PAW DFT in our DFT code. rev-vdW-DF2 made the structures and vibrations, from starts that learned potentials proposed, and r²SCAN+rVV10, optB88-vdW and RPBE are single points on those structures. optB88-vdW is close kin to rev-vdW-DF2, so their agreement shows little, and RPBE has no dispersion, so it binds large fragments too weakly. A star marks what is adsorbed. Each fragment is alone in its cell on a clean face, where a film that grows is crowded and rough. Energies are electronic, with no zero-point energy unless they say so. The slab is Ru56Si56, with its lowest 56 atoms held, in a cell of 1.70 nm² by 27.5 Å, with a dipole correction. Its k-mesh is 2×2 shifted for structures and 3×3 for energies, which are extrapolated from a Gaussian smearing of 0.2 eV. Each energy had a search for lower electronic states. rev-vdW-DF2's also tested for a magnet, and the other methods have spin only where it found one. Wavenumbers are with the slab held still, so by the reduced mass the stretch of a bond to one of its atoms is too low, by up to about half where that atom is much the lighter. Reactants and products are each at their lowest found, and apart, from runs that aren't among those timed here. Atoms count as bonded within 1.22 times the sum of their covalent radii plus 0.1 Å, and hollows of different stacking aren't told apart.", "search": "The learned potential PET-MAD began 18 scans and 40 guesses with the bonds half made, and refined the lowest, which it also tried at 24 other places. Another learned potential climbed from 32 copies of the lowest tops. DFT tried 4 of the lowest paths, and a lower one may exist. Moves between sites and conformers are taken to be faster than the step. One calculator jumped between all these structures, which is the likely cause of any warning on its trajectory's energy.", "known_errors": ["Against 15 barriers of small molecules on Ru, Rh, Ir and NiAl, derived from measurements (three are those of functionals that match molecular beams, one of them RPBE), the mean absolute error was 0.41 eV (46% of the mean size) in rev-vdW-DF2, 0.50 (55%) in r²SCAN+rVV10, 0.35 (39%) in optB88-vdW and 0.16 (18%) in RPBE. On average rev-vdW-DF2 put the 7 from the gas 0.56 eV (77%) too low, the 5 splittings on the surface 0.29 eV (31%) too low and the 3 recombinations 0.28 eV (22%) too high. In rev-vdW-DF2, 29 differences between them of over 0.2 eV (0.87 on average) were 58% off, and 86% had the right sign. So rev-vdW-DF2 missed our pass mark (0.2 eV and 25%, with differences under 50% off and 85% right in sign). RPBE met it. Trends between faces are barely tested. No measured case had a halogen, a precursor or a large ligand, or was on Mo or a silicide.", "A random 162 steps were searched again on PET-MAD alone, about three times as hard and from another seed. In rev-vdW-DF2 its top was over 0.1 eV lower (about 14% of a typical barrier) in 24, and that much higher in 11. Only 10 of the lower ones were converged saddles that lead to the products, and those were at most 0.5 eV lower.", "As a test of the program alone, VASP made r²SCAN+rVV10 single points on the same structures for 1099 steps of smaller fragments without spin. Its barriers differed from our DFT code's by a mean 0.004 eV (0.6% of their mean size), and by at most 0.03."], "outcome": "The top is a saddle that was converged on DFT's forces, with a negative curvature along its mode. DFT relaxations from its two sides gave the structures before and after it. Those could stop at 0.05 eV/Å, so either may be a shelf and no true minimum.", "top_above_the_reactants_eV": {"rev-vdW-DF2": 1.09, "r²SCAN+rVV10": 1.28, "optB88-vdW": 1.13, "RPBE": 1.22, "range": "0.19 eV, 16% of their mean size (0.19 eV without RPBE)"}, "reaction_energy_eV": {"rev-vdW-DF2": 0.15, "r²SCAN+rVV10": 0.31, "optB88-vdW": 0.31, "RPBE": 0.75, "range": "0.60 eV, 158% of their mean size (0.16 eV without RPBE)", "signs": "agree"}, "rates": {"about": "By transition-state theory, at kT/h over the highest in free energy of the top and the two sides, with no tunnelling, diffusion or count of equivalent paths. Where two fragments meet, a constant is per site, and is to be multiplied by both coverages. The adsorbate's atoms vibrate harmonically on a rigid slab, with imaginary modes and those under 50 cm⁻¹ raised to that, which understates the entropy of what is loosely bound.", "°C": [200, 300, 400], "forward": {"rev-vdW-DF2_zero_point_change_to_the_top_eV": -0.05, "rev-vdW-DF2_prefactor_over_the_top_at_300_°C_per_s": "2.3e+12", "log10_rate_constant_per_s": {"rev-vdW-DF2": [1.3, 3.3, 4.6], "r²SCAN+rVV10": [-0.7, 1.6, 3.2], "optB88-vdW": [0.9, 2.9, 4.3], "RPBE": [-0.1, 2.1, 3.7], "range": [2.0, 1.7, 1.4], "range_without_RPBE": [2.0, 1.7, 1.4]}}, "backward": {"rev-vdW-DF2_zero_point_change_to_the_top_eV": 0.0, "rev-vdW-DF2_prefactor_over_the_top_at_300_°C_per_s": "2.2e+13", "log10_rate_constant_per_s": {"rev-vdW-DF2": [3.2, 5.0, 6.3], "r²SCAN+rVV10": [3.0, 4.8, 6.1], "optB88-vdW": [4.5, 6.1, 7.2], "RPBE": [8.3, 9.2, 9.8], "range": [5.3, 4.4, 3.7], "range_without_RPBE": [1.5, 1.3, 1.1]}}}, "in_rev-vdW-DF2": {"apart": {"cyclo[C(CH2CH3)(SiI2)CHCHCHCH]*": "Si to 1 Ru; I to 1 Ru (×2)", "(EtCp)*": "C to 1 Si; C to 1 Ru (×4)", "SiI2*": "I to 1 Ru (×2); Si to 1 Ru"}, "along_the_path": {"before": {"eV_against_the_top_on_the_structures_mesh": -0.91, "parting_C8–Si9_Å": 1.97, "bonded": "Si to 1 Ru; I to 1 Ru; C to 1 Ru (×2)"}, "top": {"eV_against_the_top_on_the_structures_mesh": 0.0, "parting_C8–Si9_Å": 2.99, "bonded": "Si to 1 Ru; I to 1 Ru; C to 1 Ru (×3)"}, "after": {"eV_against_the_top_on_the_structures_mesh": -0.42, "parting_C8–Si9_Å": 4.33, "bonded": "Si to 1 Ru and 1 Si; I to 1 Ru; C to 1 Ru (×3)"}}, "at_the_top": {"bonds_to_the_slab_Å": {"Si9–Ru(s)": [2.28], "I10–Ru(s)": [2.81], "C12–Ru(s)": [2.49], "C14–Ru(s)": [2.33], "C16–Ru(s)": [2.33]}, "own_bonds_Å": {"C1–C5": 1.54, "C5–C8": 1.52, "Si9–I10": 2.67, "Si9–I11": 2.5, "C8–C12": 1.46, "C12–C14": 1.43, "C14–C16": 1.48, "C8–C18": 1.4, "C16–C18": 1.44}, "bader_charge_e": -0.06, "bader_charges_e": {"C1": 0.03, "C5": 0.06, "C8": -0.08, "Si9": 0.91, "I10": -0.28, "I11": -0.41, "C12": -0.11, "C14": -0.15, "C16": -0.15, "C18": -0.05}, "work_function_eV": {"clean": 5.13, "with_it": 4.59}, "d_band_centre_of_the_bonded_atoms_when_clean_eV": -1.32, "largest_move_of_a_slab_atom_Å": 0.18, "wavenumbers_cm-1": "109i 19 29 42 56 66 74 85 90 98 110 127 150 195 244 253 275 335 383 398 580 589 625 652 763 782 805 833 859 891 942 956 1000 1025 1043 1045 1159 1203 1252 1269 1298 1315 1337 1355 1425 1432 1442 1452 2939 2944 2993 3012 3019 3025 3049 3097 3099", "structure_Å": "C1 0.00 0.00 5.58; H2 -1.03 -0.32 5.77; H3 0.58 -0.10 6.51; H4 -0.02 1.06 5.30; C5 0.63 -0.85 4.46; H6 0.66 -1.90 4.80; H7 1.68 -0.52 4.32; C8 -0.17 -0.73 3.18; Si9 2.00 -2.52 2.18; I10 4.17 -1.07 2.75; I11 1.99 -4.37 3.87; C12 -0.24 0.55 2.49; H13 0.43 1.38 2.70; C14 -1.58 0.72 2.03; H15 -2.11 1.67 2.17; C16 -2.29 -0.57 2.21; H17 -3.35 -0.59 2.48; C18 -1.37 -1.40 2.94; H19 -1.63 -2.38 3.35; Ru(s) 1.97 -2.63 -0.09; Ru(s) 4.34 -0.91 -0.05; Ru(s) -0.43 0.73 0.01; Ru(s) -2.78 -0.92 -0.04"}}, "notes": ["Whatever has over nine atoms other than H is in a wider cell than the rest. Each energy is taken against its own cell's clean slab."], "run_times": ["a search for a fragment's poses with the learned potential PET-MAD (131 atoms): 1,618 s on 16 vCPUs (Intel Xeon).", "a search for a step's saddles with the learned potential PET-MAD (131 atoms): 2,931 s on 16 vCPUs (Intel Xeon).", "rev-vdW-DF2 search for a saddle and its ends in our DFT code, with the learned potential PET-MAD choosing the steps, 2 runs (131 atoms): 3,373 to 3,819 s each on 16 vCPUs (AMD EPYC, Intel Xeon).", "rev-vdW-DF2 relaxation of a slab in our DFT code (112 atoms): 51 s on 16 vCPUs (AMD EPYC).", "rev-vdW-DF2 single point on a slab in our DFT code, with a search for lower electronic states, 3 runs (112 to 131 atoms): 35 to 753 s each on 16 vCPUs (AMD EPYC, Intel Xeon).", "r²SCAN+rVV10 single point on a slab in our DFT code, with a search for lower electronic states, 2 runs (112 to 131 atoms): 280 to 361 s each on 16 vCPUs (AMD EPYC).", "optB88-vdW single point on a slab in our DFT code, with a search for lower electronic states, 2 runs (112 to 131 atoms): 97 to 225 s each on 16 vCPUs (AMD EPYC, Intel Xeon).", "RPBE single point on a slab in our DFT code, with a search for lower electronic states, 2 runs (112 to 131 atoms): 56 to 155 s each on 16 vCPUs (AMD EPYC, Intel Xeon).", "searches for saddles and their ends with a learned potential, and not DFT (131 atoms): 24 s on one shared H100.", "rev-vdW-DF2 force constants of an adsorbate by finite differences in our DFT code, 4 runs (131 atoms): 953 to 2,426 s each on 16 vCPUs (AMD EPYC, Intel Xeon)."]}